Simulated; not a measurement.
{"formula": "Hf4FeCoP2", "space_group": "Pm", "property": "orbital make-up of the electronic states", "method": {"name": "r²SCAN, with Löwdin's projections of the states", "program": "our DFT code", "known_error": "In our tests on 61 crystals, our DFT code and VASP agreed within 0.05 eV on a centre and 1 point on a share nine times in ten, but another choice of orbitals often changes a share by 10 to 60% of itself, and typically moves a centre by 0.1 eV, or by 0.3 for an early metal's d and 0.7 for a metal's p."}, "notes": ["Our DFT code projects the states on free atoms' orbitals, made orthogonal by Löwdin's method, and our own script averages over energy, so counts and shares are approximate.", "A shell's centre is the mean energy of the middle 80% of its filled states, over all its element's atoms, and its marks are the means around their 10% and 90% points. Its count includes its share of the bonds, so a formally empty shell has one too.", "Energies are from the Fermi level, and states are counted down to −12 eV, or −17 for Hf 5d and P 3p. A shell may have gaps between its marks, so its centre is a mean and needn't be a level. Weight in a distant band can pull a mark far out, and the centre too.", "Densities of states are of both spins, and are converged to about 5%, except beside narrow peaks and in dips. Those at the Fermi level are averaged over about 0.1 eV, so beside a steep edge they take in its tail.", "The rest of the states lies in shells that aren't named, such as most elements' outer s, or in no orbital, as between the atoms. Most metals' empty p shells aren't projected on, so their neighbours' counts and shares take in part of that weight.", "These states are calculated without spin–orbit coupling, which would split Hf 5d.", "The remaining notes are on the crystal's structure and ground state.", "r²SCAN puts the magnetic metals Cr, Fe and Co too low in energy beside many of their compounds, so one that has been made can seem unstable, most of all where that element is among its competing phases.", "r²SCAN can give a metal moments that are too large, or that the real one lacks, and can choose the wrong order."], "structure": {"cell": {"a": 5.197, "b": 3.549, "c": 7.46, "beta": 109.1}, "sites": [["Hf", "1a", 0, 0, 0], ["Hf", "1a", 0.476, 0, 0.4796], ["Hf", "1b", 0.0615, 0.5, 0.6356], ["Hf", "1b", 0.5502, 0.5, 0.1332], ["Fe", "1a", 0.4037, 0, 0.847], ["Co", "1b", 0.1339, 0.5, 0.2734], ["P", "1a", 0.9102, 0, 0.3492], ["P", "1b", 0.6382, 0.5, 0.7721]], "relaxed_in": "r²SCAN", "starting_structure": "a calculated one from the Open Quantum Materials Database"}, "values": {"filled_shells": {"Hf 5d": {"electrons_per_atom": 3.1, "centre_eV": -2.36, "lower_mark_eV": -6.6, "upper_mark_eV": -0.4}, "Fe 3d": {"electrons_per_atom": 6.8, "centre_eV": -2.22, "lower_mark_eV": -4.1, "upper_mark_eV": -0.8}, "Co 3d": {"electrons_per_atom": 7.9, "centre_eV": -1.87, "lower_mark_eV": -3.5, "upper_mark_eV": -0.7}, "P 3p": {"electrons_per_atom": 3.8, "centre_eV": -4.57, "lower_mark_eV": -6.4, "upper_mark_eV": -1.5}}, "states_at_the_fermi_level_per_eV_per_atom": 0.46, "mean_states_per_eV_per_atom_in_ranges_from_the_fermi_level": {"−1.5 to 0 eV": 0.92, "−0.3 to 0 eV": 0.58, "0 to 0.3 eV": 0.48, "0 to 1.5 eV": 0.58}, "shares_at_the_fermi_level_percent": {"Hf 5d": 53, "Co 3d": 16, "Fe 3d": 15, "P 3p": 6, "the rest": 11}, "states_at_the_fermi_level_per_eV_per_atom_of_its_element": {"Hf 5d": 0.49, "Fe 3d": 0.54, "Co 3d": 0.58, "P 3p": 0.11}}, "ground_state": {"method": "r²SCAN", "program": "our DFT code", "energy_above_hull_meV_per_atom": 73, "magnetic_order": "antiferromagnetic"}, "notes_on_the_results": {"notes": ["Within 1.5 eV of the Fermi level the density of states, per eV and atom and averaged over about 0.1 eV, is highest (1.31) at the lower end of that range. Within 1.5 eV of the Fermi level it is lowest (0.46) at the Fermi level."]}, "run_times": {"this_property": ["Our DFT code, r²SCAN single point with density of states (16 atoms, 210 k-points, 1,235-point k-mesh for the density of states, spin-polarised): 16 min on 16 vCPUs (Intel Xeon)."]}}